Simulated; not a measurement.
{"formula": "SrCoAs2", "space_group": "Cmcm", "property": "magnetic ground state among collinear orders", "method": {"name": "r²SCAN", "program": "dft", "known_error": "On metals of V to Ni other than oxides and halides in our tests, it told rightly whether a magnet has a net moment or is an antiferromagnet in 82 of 96, made strong magnets' net moments 14% too large on average, and gave moments to 13 of 22 that have no magnetic order. Its competing phases and elements may have used any of our builds. Put on one zero, their energies agreed within 0.13 meV per atom in nine of ten, but about one magnetic run in fifty ended in another state."}, "notes": ["The moments are spins alone, and a site's is that within a sphere whose radius is about 0.4 of its atom's shortest bond.", "r²SCAN puts the magnetic metals Cr, Fe and Co too low in energy beside many of their compounds, so one that has been made can seem unstable, most of all where that element is among its competing phases.", "Plain r²SCAN's moments in the antiferromagnetic metals that we tested were about right where the measured ones are large, but 1 to 2 μB too high where those are about 2 μB or less. Plain r²SCAN also gives moments, small or large, to many metals that have no magnetic order."], "caution": "Some of these results are doubtful; see the notes after them.", "values": {"magnetic_order": "antiferromagnetic", "kind_of_order_is_decided_in_this_method": true, "net_moment_μB_per_formula_unit": 0.0, "site_moments_μB": {"Co": [0.93, -0.93]}, "list_of_orders": [{"order": "spins opposed in half of the Co–Co pairs at 3.71 Å, none at 4.41 Å and none at 6.55 Å", "energy_meV_per_magnetic_atom": -6.0}, {"order": "the ground state's order (spins opposed in half of the Co–Co pairs at 3.71 Å, all at 4.41 Å and half at 6.55 Å)", "energy_meV_per_magnetic_atom": -4.7}, {"order": "parallel spins (0.6 μB on Co)", "energy_meV_per_magnetic_atom": 0}, {"order": "spins opposed in half of the Co–Co pairs at 3.71 Å, none at 4.41 Å and all at 6.55 Å (0.6 μB on Co)", "energy_meV_per_magnetic_atom": 3.2}]}, "structure": {"cell": {"a": 4.39, "b": 16.407, "c": 4.417}, "sites": [["Sr", "4c", 0, 0.1047, 0.25], ["Co", "4c", 0, 0.3119, 0.25], ["As", "4c", 0, 0.452, 0.25], ["As", "4c", 0, 0.7494, 0.25]], "relaxed_in": "r²SCAN", "starting_structure": "a calculated one from the Alexandria database"}, "ground_state": {"method": "r²SCAN", "program": "dft", "energy_above_hull_meV_per_atom": 68}, "notes_on_the_results": {"notes": ["By their coarse meshes of k-points, the list's energies can be several meV off.", "Spins are opposed in half of the Co–Co pairs at 3.72 Å and in all at 4.39 Å. The spins form alternating (111) layers, 3.1 Å apart.", "This is the lowest state found from nine collinear starts. The list's distances and energies, per Co, are from rougher runs with fewer k-points, on the structure relaxed from parallel spins. With the two compared states relaxed and with the full k-points, this state lies 9.9 meV per Co below parallel spins. The order that is lowest in the list has no final run to set against this one, so the pattern of the opposed spins is in doubt. The list leaves out further states, from +5.1 up.", "In its magnetic order, a distortion strains the crystal by up to 0.8% and shifts atoms by up to 0.04 Å, which is averaged out in the structure that is given."]}}